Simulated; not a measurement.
{"what": "The passage of one Bi atom through graphene with a four-atom hole (one C and its three neighbours) whose 6 rim atoms each carry one H.", "series": ["Metals through graphene with a four-atom hole (one C and its three neighbours) whose 6 rim atoms each carry one H (the metal changes)", "Bi through openings in graphene (the opening changes)"], "method": "Plane-wave PAW DFT in our DFT code, with a smooth cutoff about 510 eV, Gaussian smearing of 0.05 eV, a dipole correction and a search for lower electronic states at each minimum and top. Structures, and every value that names no other method, are from r²SCAN+rVV10 on a shifted 2×2 k-mesh, at its own lattice constant. The values of HSE06+rVV10, rev-vdW-DF2, RPBE are single points at those structures, and not their own minima or saddles. HSE06's rVV10 has our DFT code's own fitted damping. RPBE has no dispersion. Each value under energies includes the change that r²SCAN+rVV10 gave on a shifted 4×4 k-mesh. The periodic cell is neutral, with one guest, and the sheet free-standing, with no substrate, metal film or field. Energies are static, with no zero-point or thermal terms, and with collinear spin and no spin–orbit coupling.", "search": "The learned potential PET-MAD-S 1.6 proposed the structures: it dropped the atom on up to ten spots of each face (or of one, where they're alike) and put it at 16 random places in the sheet, all within 3.0 Å of the defect's middle, and relaxed 8 ways through, of which 1 had its minima relaxed in DFT. The minima and tops given here were then relaxed in r²SCAN+rVV10, with every atom free and the cell fixed, the tops by a climbing elastic band. The atom was also dropped into the widest channel in r²SCAN+rVV10 itself. The path is the lowest over all those hops, which may be joined through copies by symmetry. Hops that looked far lower than the highest weren't climbed. No path was tried on which the atom stays behind in place of one of the sheet's, so a lower route may exist. The landings and the path were chosen on the coarser k-mesh. In choosing the deepest minimum, two more within 0.15 eV of the lowest were also compared on the finer one.", "lab_check": "The barriers are unchecked, as we found no measured one for a metal's passage through a known opening. Against related measurements, mostly on supported sheets or bulk crystals, r²SCAN+rVV10 missed two of our marks. Taking a top under the free atom's energy plus 0.3 eV as passable, it gave 4 of 5 reported outcomes (3 of them inferred with DFT's help), but not the only one that was blocked, Au at bilayer silica. For K on graphene it gave a binding 46% (0.46 eV) stronger, and a height just over 7% lower, than those on graphite, against marks of 25% and 7%. It met our marks on 6 bond lengths in graphene's holes (1.2% off on average; 4 are EXAFS fits of N-doped carbon powders) and on adatoms' sites and magnetism (5 of 6 right, but not Co's site).", "known_errors": "The search can miss a lower path or minimum. A second one, with other random starts and twice the effort, moved 5 of 58 random cases' barriers by over 0.1 eV: one down by 0.4 eV (53%), and four up by 8 to 14%. Another learned potential led DFT to a barrier over 0.1 eV lower in 2 of 27 (by 4 to 5%), and to such a deeper minimum in 1 of 28 (by 7% of its binding). Cells about twice as large moved 10 barriers by 0.05 eV on average (1.5% of their mean, but 45% of the smallest), and their binding energies by up to 7%, though the cases that depend most on the k-mesh weren't among them. In 4 cases VASP, on the same structures, differed by up to 0.02 eV in the barrier (at most 8%) and up to 0.13 eV in the binding energy (29% of that one).", "definitions": "A minimum counts if the guest has pulled none of the sheet's atoms from its place and lies within 3.8 Å of the defect's axis, or else only where no other was found. A landing is the lowest such one that an atom dropped from that side relaxed into, which can lie within the sheet, or at which the proposed paths stopped at over 0.5 Å from the middle on that side, if the way from there has the same top. A barrier is the path's top over that landing, so it leaves out the energy to get away again afterwards. The binding energy is the free atom's and the empty sheet's, less that of the deepest minimum that counts, which needn't lie on the path. A height is over the sheet's middle plane, as that lies about the atom. The solid metal is rhombohedral Bi.", "empty_sheet": {"cell": "C68H6", "unstrained_lattice_constant_A": 2.455, "faces_are_alike": true, "widest_straight_channel_radius_to_the_nuclei_A": 1.66, "buckling_A": 1.85, "cell_moment_muB": {"r²SCAN+rVV10": 2.0, "HSE06+rVV10": 2.0, "rev-vdW-DF2": 2.0, "RPBE": 2.0}, "work_function_of_the_upper_face_eV": 4.23, "about": "This is the lowest form that was found from starts near the plain cut. One whose atoms have hopped to other sites could be lower.", "largest_move_as_the_opening_relaxed_A": 1.59}, "free_atom_moment_muB": {"r²SCAN+rVV10": 3.0, "HSE06+rVV10": 3.0, "rev-vdW-DF2": 3.0, "RPBE": 3.0}, "energies": {"barrier_from_above_eV": {"r²SCAN+rVV10": 1.32, "HSE06+rVV10": 1.32, "rev-vdW-DF2": 1.19, "RPBE": 1.12}, "binding_energy_eV": {"r²SCAN+rVV10": 0.36, "HSE06+rVV10": 0.48, "rev-vdW-DF2": 0.62, "RPBE": 0.09}, "top_over_the_free_atom_eV": {"r²SCAN+rVV10": 1.11, "HSE06+rVV10": 0.86, "rev-vdW-DF2": 0.6, "RPBE": 1.44}, "top_over_the_deepest_minimum_eV": {"r²SCAN+rVV10": 1.47, "HSE06+rVV10": 1.35, "rev-vdW-DF2": 1.22, "RPBE": 1.52}, "deepest_minimum_over_the_solid_metal_eV": {"r²SCAN+rVV10": 2.19}, "top_over_the_solid_metal_eV": {"r²SCAN+rVV10": 3.65}, "deepest_minimum_over_an_adatom_on_the_perfect_sheet_eV": {"r²SCAN+rVV10": -0.18, "HSE06+rVV10": -0.29, "rev-vdW-DF2": -0.44, "RPBE": -0.2}, "top_over_an_adatom_on_the_perfect_sheet_eV": {"r²SCAN+rVV10": 1.29, "HSE06+rVV10": 1.06, "rev-vdW-DF2": 0.79, "RPBE": 1.32}}, "agreement": {"barrier_from_above": "The 4 functionals span 0.20 eV (15% of r²SCAN+rVV10's value), and agree on the sign.", "binding_energy": "The 4 functionals span 0.53 eV (147% of r²SCAN+rVV10's value), and agree on the sign.", "top_over_the_free_atom": "The 4 functionals span 0.84 eV (76% of r²SCAN+rVV10's value), and agree on the sign."}, "rates": {"about": "log₁₀ of the passages a second of an atom at the upper landing, by Arrhenius's law with an assumed, and not calculated, attempt frequency of 10¹³ per second. It leaves out getting away on the far side, and the atom's leaving by easier ways.", "at_100_C": {"r²SCAN+rVV10": -4.8, "HSE06+rVV10": -4.8, "rev-vdW-DF2": -3.1, "RPBE": -2.1, "spread_in_decades": 2.7}, "at_400_C": {"r²SCAN+rVV10": 3.1, "HSE06+rVV10": 3.1, "rev-vdW-DF2": 4.1, "RPBE": 4.6, "spread_in_decades": 1.5}}, "landing_from_above": {"height_A": 1.82, "nearest_neighbours_A": {"C": [2.39, 2.39]}, "guest_hirshfeld_moment_muB": 1.08, "guest_bader_charge_e": 0.59, "largest_move_of_a_sheet_atom_A": 1.57, "cell_moment_muB": {"r²SCAN+rVV10": 1.0, "HSE06+rVV10": 1.0, "rev-vdW-DF2": 0.98, "RPBE": 1.0}, "work_function_of_the_upper_face_eV": 4.04}, "deepest_minimum": {"height_A": 2.71, "nearest_neighbours_A": {"C": [2.42]}, "guest_hirshfeld_moment_muB": 1.94, "guest_bader_charge_e": 0.32, "largest_move_of_a_sheet_atom_A": 1.61, "cell_moment_muB": {"r²SCAN+rVV10": 1.0, "HSE06+rVV10": 1.0, "rev-vdW-DF2": 1.0, "RPBE": 1.0}, "work_function_of_the_upper_face_eV": 4.08}, "top_of_the_path": {"height_A": -0.29, "nearest_neighbours_A": {"C": [2.25, 2.26]}, "guest_hirshfeld_moment_muB": 0.7, "guest_bader_charge_e": 0.79, "largest_move_of_a_sheet_atom_A": 1.53, "cell_moment_muB": {"r²SCAN+rVV10": 1.0, "HSE06+rVV10": 1.0, "rev-vdW-DF2": 1.0, "RPBE": 1.0}, "work_function_of_the_upper_face_eV": 4.16, "energy_of_bending_the_sheet_alone_eV": 3.04}, "path": {"about": "From above to below, in r²SCAN+rVV10, without the finer mesh. Energies count from the landing from above, and the images' include the smearing's entropy.", "steps": [{"minimum_eV": 0.0, "height_A": 1.82, "nearest_neighbours_A": {"C": [2.39, 2.39]}}, {"hop": "climbed", "top_eV": 1.11, "images_height_A": [1.82, 2.48, 2.64, 2.27, 2.01, 2.24, 1.99, 1.92], "images_eV": [0.0, -0.04, -0.07, 0.17, 0.36, 0.55, 1.11, 0.21], "images_cell_moment_muB": [1.0, 1.0, 1.0, 1.0, 1.0, 1.0, 1.0, 1.0], "its_dips_relaxed": [{"minimum_eV": -0.12, "height_A": 2.71, "nearest_neighbours_A": {"C": [2.42]}}]}, {"minimum_eV": 0.21, "height_A": 1.92, "nearest_neighbours_A": {"C": [2.28, 2.34]}}, {"hop": "climbed", "top_eV": 1.39, "images_height_A": [1.92, 1.81, 1.47, 0.86, -0.29, -1.51, -1.9, -1.92], "images_eV": [0.21, 0.27, 0.51, 0.93, 1.39, 0.76, 0.32, 0.21], "images_cell_moment_muB": [1.0, 1.0, 1.0, 1.0, 1.0, 1.0, 1.0, 1.0]}, {"minimum_eV": 0.21, "height_A": -1.92, "nearest_neighbours_A": {"C": [2.28, 2.34]}}, {"hop": "climbed", "top_eV": 1.08, "images_height_A": [-1.92, -1.51, -1.99, -2.31, -2.64, -1.82], "images_eV": [0.21, 1.08, 0.35, 0.16, -0.05, 0.05], "images_cell_moment_muB": [1.0, 1.0, 1.0, 1.0, 3.0, 1.0], "its_dips_relaxed": [{"minimum_eV": -0.11, "height_A": -2.73, "nearest_neighbours_A": {"C": [2.42]}}]}, {"minimum_eV": 0.0, "height_A": -1.82, "nearest_neighbours_A": {"C": [2.39, 2.39]}}], "crosses_this_far_from_the_axis_A": 0.7}, "structures": {"about": "Cartesian positions in Å, from r²SCAN+rVV10, of the guest and of 24 of the sheet's atoms about its way.", "cell": [[14.728, 0.0, 0.0], [-7.364, 12.755, 0.0], [0.0, 0.0, 14.0]], "empty": ["C -1.37 2.21 0.92", "C -1.26 3.55 0.54", "C 1.23 -2.29 -0.92", "C 2.45 -2.87 -0.54", "C 2.52 0.05 -0.02", "C 3.68 -0.70 -0.20", "C 1.30 2.16 0.02", "C 2.51 1.45 0.00", "C 1.24 3.54 0.20", "C -3.67 -0.69 0.25", "C -3.65 -2.11 0.00", "C -2.43 -2.83 -0.25", "C -2.55 0.05 0.67", "C -3.72 2.15 0.33", "C -2.54 1.46 0.68", "C 0.00 -4.30 -0.33", "C -1.23 -2.23 -0.67", "C -0.01 -2.93 -0.68", "H -1.23 -1.19 -0.97", "H -1.65 -0.47 0.97", "H -0.54 1.70 1.38", "H 0.41 1.59 -0.18", "H 1.58 -0.44 0.17", "H 1.20 -1.31 -1.38"], "landing_from_above": ["Bi 1.38 -0.79 1.34", "C -1.32 2.19 0.73", "C -1.24 3.53 0.37", "C 1.17 -2.22 -0.57", "C 2.47 -2.88 -0.50", "C 2.51 0.10 -0.57", "C 3.73 -0.70 -0.50", "C 1.33 2.22 -0.43", "C 2.52 1.53 -0.38", "C 1.24 3.56 -0.03", "C -3.68 -0.69 0.37", "C -3.67 -2.12 0.18", "C -2.46 -2.86 -0.03", "C -2.56 0.05 0.73", "C -3.72 2.15 0.34", "C -2.52 1.46 0.64", "C -0.02 -4.31 -0.08", "C -1.26 -2.26 -0.42", "C -0.06 -2.95 -0.38", "H -1.24 -1.23 -0.73", "H -1.65 -0.45 1.05", "H -0.44 1.66 1.05", "H 0.44 1.69 -0.73", "H 1.81 -0.16 -1.35", "H 1.04 -1.49 -1.35"], "deepest_minimum": ["Bi 1.47 -2.19 2.75", "C -1.32 2.18 0.66", "C -1.24 3.52 0.24", "C 1.24 -2.19 0.34", "C 2.48 -2.84 -0.08", "C 2.59 0.07 -0.89", "C 3.70 -0.69 -0.52", "C 1.31 2.18 -0.67", "C 2.53 1.46 -0.67", "C 1.24 3.51 -0.26", "C -3.71 -0.69 0.48", "C -3.68 -2.12 0.29", "C -2.45 -2.84 0.15", "C -2.60 0.08 0.89", "C -3.73 2.15 0.30", "C -2.54 1.47 0.66", "C 0.00 -4.30 0.12", "C -1.20 -2.21 0.01", "C -0.01 -2.89 0.13", "H -1.14 -1.15 -0.17", "H -1.75 -0.39 1.34", "H -0.42 1.66 0.96", "H 0.41 1.65 -0.95", "H 1.71 -0.41 -1.30", "H 1.16 -1.13 0.22"], "top_of_the_path": ["Bi -0.67 -0.32 -0.34", "C -1.32 2.23 0.93", "C -1.23 3.59 0.55", "C 1.21 -2.43 -1.20", "C 2.47 -2.91 -0.75", "C 2.61 0.18 -0.79", "C 3.71 -0.65 -0.58", "C 1.35 2.28 -0.40", "C 2.55 1.54 -0.43", "C 1.27 3.58 0.09", "C -3.68 -0.71 0.35", "C -3.65 -2.11 0.05", "C -2.47 -2.87 -0.27", "C -2.51 0.00 0.93", "C -3.70 2.17 0.53", "C -2.50 1.49 0.85", "C 0.01 -4.32 -0.31", "C -1.32 -2.35 -1.04", "C 0.00 -3.04 -0.89", "H -1.61 -2.17 -2.08", "H -2.25 -0.41 1.91", "H -0.41 1.74 1.26", "H 0.45 1.84 -0.78", "H 1.72 -0.20 -1.23", "H 1.18 -1.58 -1.86"]}, "run_times": ["relaxation with r²SCAN+rVV10 in our DFT code (2 atoms): 4 s on 8 vCPUs (AMD EPYC).", "starting structures, relaxed by the learned potential PET-MAD-S 1.6 (74 atoms): 132 s on 4 vCPUs (AMD EPYC).", "r²SCAN+rVV10 relaxations in our DFT code, with searches for lower electronic states, 20 runs (74 to 75 atoms): 173 to 480 s each on 16 vCPUs (AMD EPYC, AMD EPYC 9755).", "a search for resting places and paths, by the learned potential PET-MAD-S 1.6 (75 atoms): 1,397 s on 8 vCPUs (AMD EPYC).", "r²SCAN+rVV10 climbing elastic band in our DFT code, with a search for lower electronic states at its top, 3 runs (75 atoms): 889 to 3,173 s each on 16 vCPUs (AMD EPYC).", "single points in our DFT code, with searches for lower electronic states, by r²SCAN+rVV10, rev-vdW-DF2, RPBE, 7 runs (1 to 75 atoms): 55 to 512 s each on 16 vCPUs (AMD EPYC, AMD EPYC 9755, Intel Xeon Platinum 8375C).", "HSE06+rVV10 single point in our DFT code, started from r²SCAN+rVV10's, with searches for lower electronic states, 4 runs (1 to 75 atoms): 16 to 47 s each on one H200.", "HSE06+rVV10 single point in our DFT code, started from r²SCAN+rVV10's, with searches for lower electronic states (75 atoms): 26 s on one H100.", "single points in our DFT code, with searches for lower electronic states, by r²SCAN+rVV10 (74 atoms): 107 s on 16 vCPUs (AMD EPYC).", "r²SCAN+rVV10 relaxation of the solid metal in our DFT code (2 atoms): 11 s on 8 vCPUs (AMD EPYC)."]}